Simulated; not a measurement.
{"formula": "MgBr2", "space_group": "P-3m1", "property": "band gap under pressure", "method": {"name": "r²SCAN+rVV10, from cells of slightly less and more volume with the shape and atoms relaxed, at 0 K", "program": "dft", "known_error": "In our tests of r²SCAN on nine mostly stiff crystals without moments, the gap's dE/d ln V was on average 1.0 eV from the measured one and its dE/dP 7 meV per GPa, though a soft crystal's error per GPa can be many times that."}, "notes": ["Its molecules, chains or layers are only weakly bound to one another, so the modulus, and any slope per GPa, is rough.", "The remaining notes are on the crystal's structure and ground state.", "The gap of a halide in r²SCAN+rVV10 is typically 25 to 35% too narrow, by our tests."], "caution": "Some of these results are doubtful; see the notes after them.", "structure": {"cell": {"a": 3.828, "c": 6.262}, "sites": [["Mg", "1a", 0, 0, 0], ["Br", "2d", "1/3", "2/3", 0.2395]], "relaxed_in": "r²SCAN+rVV10", "starting_structure": "a calculated one from the Materials Project"}, "values": {"gap_slope_with_pressure_meV_per_GPa": -16.7, "gap_slope_with_log_volume_eV": 0.31, "least_direct_gap_slope_with_log_volume_eV": 0.31, "hydrostatic_bulk_modulus_GPa": 18.5}, "ground_state": {"method": "r²SCAN+rVV10", "program": "dft", "energy_above_hull_meV_per_atom": 0, "band_gap_eV": 5.12, "magnetic_order": "none"}, "notes_on_the_results": {"notes": ["With 2% less and more volume (steps of 0.02 in ln V), and the shape and atoms relaxed, the pressure changes by +0.41 and −0.33 GPa, which is a bulk modulus of 18.5 GPa. Each 1% of volume changes a by 0.16% and c by 0.68%.", "The r²SCAN+rVV10 gap changes by −6 meV when squeezed and by +6 meV when stretched, so dE/d ln V is 0.31 eV and dE/dP is −16.7 meV per GPa.", "The gap stays direct, so the least direct gap has nearly the same slope.", "A slope of under 1 eV in the volume is within the method's error, so even its sign is unsure."]}, "run_times": {"this_property": ["r²SCAN+rVV10 relaxation in a fixed cell, 5 runs (3 atoms, 576 k-points): from 8 s (1 step) to 12 s (3 steps) on 4 vCPUs (AMD EPYC), summing to 49 s.", "r²SCAN+rVV10 single point with band energies, 3 runs (3 atoms, 144 k-points, bands at 38 k-points): 6 to 7 s each on 4 vCPUs (AMD EPYC), summing to 20 s.", "Together these used 4.6 vCPU-minutes."]}}